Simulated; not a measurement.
{"formula": "ScF3", "space_group": "Pm-3m", "property": "refractive index and optical absorption", "method": {"name": "r²SCAN by independent particles, moved to HSE06's gap, without excitons, local fields, phonons or spin–orbit coupling", "program": "dft", "known_error": "In our tests on 54 crystals with direct gaps over 1.2 eV, it missed the refractive index measured below the gap by 3% on average, while Abbe numbers were about a quarter too high, and absorption near the edge was often only half the measured."}, "notes": ["The onsets rest on HSE06's gap, which is too narrow in such halides, and leave out excitons, which lower a real edge and so take back part of that error. In our tests on five, that gap lay from 1.5 eV under the measured edge of absorption to 0.3 above it.", "The remaining notes are on the crystal's structure and ground state.", "The gap of a halide in r²SCAN is typically 25 to 35% too narrow, by our tests."], "structure": {"cell": {"a": 4.03}, "sites": [["Sc", "1a", 0, 0, 0], ["F", "3d", 0.5, 0, 0]], "relaxed_in": "r²SCAN", "starting_structure": "a calculated one from the Materials Project"}, "values": {"refractive_index_at_long_wavelengths": 1.42, "electronic_permittivity": 2.01, "refractive_index_at_589_nm": 1.43, "abbe_number": 75, "onset_of_direct_absorption_at_1_per_μm_eV": 9.31, "onset_above_band_gap_eV": 0.51, "onset_of_direct_absorption_at_10_per_μm_eV": 9.33, "direct_absorption_at_589_nm_per_μm": 0, "efficiency_of_an_ideal_solar_cell_0.5_μm_thick_by_direct_absorption_percent": 0.0}, "measured": ["The measured refractive index is 1.4, for light of 589 nm, by refractometry, on a single crystal (Karimov et al., Crystals, 2019).", "An index that is measured with visible or near-infrared light lies above its long-wavelength limit, and the more so the nearer the light is to the gap.", "Measured: refractive index 1.401 (at 589 nm, only one index listed).", "Measured: refractive index 1.401 (at 589 nm)."], "ground_state": {"method": "r²SCAN", "program": "dft", "energy_above_hull_meV_per_atom": 0, "magnetic_order": "none"}, "notes_on_the_results": {"notes": ["Every transition is moved up by 1.81 eV, which makes the least direct gap 9.31 eV, as in HSE06. The band gap in HSE06 is 8.80 eV, and without phonons nothing is absorbed between the two.", "The transition across r²SCAN's least direct gap, at Γ, is allowed: its Kane energy 2|p|²/m is 1.07 eV, as a mean over polarisations. Several states lie at each end, and the Kane energy is summed over those at one end. Another strong transition lies only 0.05 eV higher, and isn't counted.", "Up to 16 eV, the mean ε₂, smoothed, has peaks of 3.5 at 10.1 eV and 3.8 at 12.4 eV.", "The remaining notes are on the crystal's structure and ground state.", "The crystal's relaxation began in space group R32 with 4 atoms in the primitive cell, and ended within 0.03 Å of the higher symmetry of space group Pm-3m."]}, "run_times": {"this_property": ["HSE06 single point with band energies (4 atoms, 5×5×5 k-mesh, bands at 3 k-points): 6 s on 16 vCPUs (AMD EPYC).", "r²SCAN single point with independent-particle optics, 2 runs (4 atoms, 256 k-points): 3 s (1 k-point for the optics, 17 empty bands) and 8 s (23 empty bands) on 4 vCPUs (AMD EPYC).", "Together these used 2.3 vCPU-minutes."]}}